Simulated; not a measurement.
{"formula": "LaP", "space_group": "Fm-3m", "property": "point defect", "of": {"defect": "N on P's site"}, "method": {"name": "r²SCAN+rVV10 supercell at one k-point, searched from several starting structures in PBEsol, corrected for its size, and set against HSE06's band edges", "program": "VASP 6.6.1, with our DFT code for the band edges and the permittivity, and pydefect 0.10.1 for the correction", "known_error": "This sort of defect wasn't checked systematically, but donors' levels deeper than 0.1 eV were 0.4 eV from measured ones on average, and anion vacancies' 0.6 eV; formation energies were 0.5 eV off for Schottky and Frenkel pairs, nearly all in halides, and a like calculation of neutral oxygen vacancies was 0.8 eV off; those tests had no host whose gap r²SCAN closes."}, "notes": ["N₂ is taken as no richer than at 1000 K and 1 bar, and all else is at 0 K.", "An electron that might trap itself beside it wasn't sought. Only the nearest neighbours are listed, so longer bonds may be left out."], "caution": "Some of these results are doubtful; see the notes after them.", "structure": {"cell": {"a": 6.05}, "sites": [["La", "4a", 0, 0, 0], ["P", "4b", 0.5, 0.5, 0.5]], "relaxed_in": "r²SCAN+rVV10", "starting_structure": "a measured one from the Crystallography Open Database"}, "values": {"host_band_gap_eV": 0.13, "stable_charges": [0], "transition_levels": [], "formation_energy_with_fermi_level_at_valence_band_top_eV": {"+2": 1.6, "0": 1.07}, "formation_energy_with_fermi_level_in_mid_gap_eV": 1.07, "growth_for_these_energies": {"favours_the_defect": "most", "chemical_potentials_from_elements_at_0_K_eV": {"N": -2.99, "P": -3.45}, "in_equilibrium_with": ["solid LaN from our own calculations"]}}, "ground_state": {"method": "r²SCAN+rVV10", "program": "our DFT code", "energy_above_hull_meV_per_atom": 0, "magnetic_order": "none"}, "notes_on_the_results": {"notes": ["Charges from +2 to −2 were calculated, in a supercell of 54 atoms whose images lie 12.8 Å apart. There, at one mean-value k-point, away from Γ, VASP relaxed 14 defect structures with PBEsol, and then, with r²SCAN+rVV10, the best at each charge that the defect held. A relaxation stops, often at its first step in the second functional, once it is predicted to gain under 4 meV more in the first or 8 meV in the second, and that gain is counted. One that runs out of steps may have up to 50 meV left. The size correction (after Kumagai and Oba) uses a static permittivity of 58. Across a direct gap of only 0.32 eV that permittivity may be too large, and so the correction too small. It may also be unconverged.", "Aligned by the mean electrostatic potential, HSE06's valence-band top lies 0.11 eV below r²SCAN+rVV10's, and its conduction-band bottom 0.03 eV below r²SCAN+rVV10's, whose gap is 0.05 eV with the supercell's settings. Unless it is said below, a deep level stays put while those edges move, so its depth changes by that edge's shift.", "The defect is neutral at every Fermi level, with no level in the gap. No positive state was found to be stable in the gap (though the crossing (+2/0) lies only 0.26 eV inside the valence band).", "At a charge of 0, it has 6 La at 2.78 to 2.94 Å, where P had 6 La at 3.03 Å.", "At a charge of +2 it or the atoms near it can rearrange, but the best such structure that was found misses being stable by 0.52 eV where it comes nearest: it has 1 P at 1.75 Å and 2 La at 2.37 Å, where P had 6 La at 3.03 Å (of which 4 La are now 3.61 to 5.54 Å away), and lies 2.8 Å off the site.", "Much of the conduction-band bottom lies on La, whose 4f levels r²SCAN+rVV10 misplaces, so the defect's levels are less sure than usual.", "The remaining notes are on the crystal's structure and ground state.", "The ground state's bands, in r²SCAN+rVV10, touch or overlap only slightly, and that functional can close a real gap."]}, "run_times": {"this_property": ["Our DFT code, r²SCAN single point, 2 runs (2 atoms): 4 s (6×6×6 k-mesh) and 7 s (16×16×16 k-mesh) on 4 vCPUs (AMD EPYC).", "Our DFT code, r²SCAN single point with band energies, 4 runs (2 atoms): from 4 s (9×9×9 k-mesh, bands at 3 k-points) to 6 s (9×9×9 k-mesh, bands at 132 k-points) on 4 vCPUs (AMD EPYC), summing to 20 s.", "Our DFT code, HSE06 single point with band energies, 4 runs (2 atoms, 7×7×7 k-mesh): from 13 s (bands at 2 k-points) to 34 s (bands at 6 k-points) on 16 vCPUs (AMD EPYC), summing to 84 s.", "Our DFT code, r²SCAN DFPT Γ-point phonons, permittivity and Born charges with their ground state (2 atoms, 9×9×9 k-mesh, 14×14×14 k-mesh for the density and further k-points of its own for the field's response): 19 s on 4 vCPUs (AMD EPYC).", "pydefect, finite-size charge corrections, 14 runs: 2 to 3 s each on 4 vCPUs, summing to 30 s.", "Its runs, timed or not, include those on the perfect crystal, and any on an element, but not those behind its hull of competing phases."]}}